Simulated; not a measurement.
{"material": "LaCu₂ on SiGe(001)", "family": "metallic compounds on silicon and germanium", "design": {"semiconductor": "SiGe", "face": "(001)", "contact": "LaCu2"}, "name": "LaCu₂ on SiGe(001)", "semiconductor": "SiGe", "semiconductor_face": "(001)", "contact": "LaCu2", "contact_structure": "relaxed from COD 1524225", "contact_space_group": "P6/mmm", "spin": "none, so any magnetic order is left out", "terminating_element": null, "segregated_element": null, "method": "Periodic cells of alternating semiconductor and contact, each with two interfaces and its own orientation of the contact, which takes the strain. The learned potential PET-MAD chose each cell's endings and arrangement. Our DFT code then relaxed all but the semiconductor's middle in r²SCAN (PAW, 480 eV). A barrier joins r²SCAN's Fermi level to the bulk's HSE06 band edges through the electrostatic potential in that middle, with spin–orbit coupling in the valence edge. It and the interface energy are means of the cell's two interfaces. The interface energy is against the bulk semiconductor and the strained contact, whose strain energy is the learned potential's, at the chemical potentials given, which are in the middle of any range that is left free, and against the pure element for any added atoms. That with no reservoir has each cell at the potentials that favour it least, of those that the two crystals allow. A relaxation has settled once its forces are under 0.12 eV/Å and the next step promises under 0.03 eV, or once they are under 0.35 eV/Å and two steps have gained under 0.03 eV.", "check_against_measurements": {"summary": "This method failed its comparison with measurements on such contacts. Against published barriers of 12 compound contacts on Si and Ge, half of them sputtered nitrides and most with one reading, it was 0.30 eV off (root mean square). The difference between two contacts was 0.36 eV off, which is worse than the 0.26 eV of predicting none, and had the right sign in only 7 of 18 pairs that differ by 0.2 eV or more. Three of the nitrides, including the worst miss, had an amorphous layer at the interface, which the calculation lacks, but it fails without them too. SiGe and interface energies are unchecked. So these values are this method's, and aren't known to be a real contact's.", "properties": {}}, "notes": ["every interface is clean and at 0 K; the search lets the outer 3 to 4 Å of each crystal mix, which for a reactive metal can take up most or all of the contact, as that may be only 11 Å thick", "the search is short and can miss the lowest arrangement, and the barriers have no image lowering or band bending", "the k-mesh is shifted to leave out the zone's centre, so states at a band's very edge aren't sampled; a negative barrier means that the Fermi level lies in the band, and its size is rough", "VASP supplied the band edges' small steps from the k-mesh to the true extrema, and the spin–orbit shift", "SiGe is an ordered crystal, which stands for the alloy with equal parts"], "caution": "Some of these results are doubtful; see the notes after them.", "electron_barrier_eV": 0.63, "hole_barrier_eV": 0.41, "hse06_band_gap_eV": 1.03, "interface_energy_J_per_m2": -1.4, "interface_energy_with_no_reservoir_J_per_m2": -1.07, "values_are": "means over the cells", "cells_without_a_result": 0, "barrier_standard_error_eV": 0.37, "barrier_standard_error_is": "from the difference between a cell's two interfaces", "chemical_potentials_against_the_elements_eV": {"Si": 0.01, "Ge": 0.01, "La": -0.3, "Cu": -0.15}, "cells": [{"contact_face": "(10-11)", "contact_strains_percent": [4.6, -4.5], "area_angstrom2": 46.1, "formula": "Cu20Ge27La16Si27", "electron_barrier_eV": 0.63, "hole_barrier_eV": 0.41, "interface_energy_J_per_m2": -1.4, "rough_electron_barriers_at_the_semiconductors_upper_and_lower_faces_from_the_field_in_its_middle_eV": [1.0, 0.26], "k_mesh": [6, 4, 1], "largest_force_eV_per_angstrom": 0.107, "relaxation_settled": true, "thickest_mixed_layer_angstrom": 6.7, "contact_atoms": 36, "contact_atoms_over_3.6_angstrom_from_the_semiconductors": 13, "structure_from_the_learned_potential": {"lattice_angstrom": [[3.921, 3.921, 0.0], [-7.841, 3.921, 0.0], [-1.558, 2.519, 41.794]], "species": ["Cu", "Cu", "Ge", "La", "La", "Cu", "Cu", "Si", "Si", "La", "Cu", "Cu", "Ge", "Ge", "Si", "La", "La", "La", "Si", "Si", "Si", "Ge", "Ge", "Ge", "Si", "Si", "Si", "Ge", "Ge", "Ge", "Si", "Si", "Si", "Ge", "Ge", "Ge", "Si", "Si", "Si", "Ge", "Ge", "Ge", "Si", "Si", "Si", "Ge", "Ge", "Ge", "Si", "Si", "Si", "Ge", "Ge", "Ge", "Si", "Si", "Si", "Ge", "Ge", "Ge", "Si", "La", "Si", "La", "Ge", "Si", "Ge", "Ge", "La", "La", "Cu", "Cu", "Cu", "Cu", "La", "La", "Cu", "Cu", "Cu", "Cu", "La", "La", "Cu", "Cu", "Cu", "Cu", "La", "La", "Cu", "Cu"], "cartesian_positions_angstrom": [[-1.122, 0.878, -16.866], [-3.078, 4.538, -16.956], [-3.281, 7.044, -16.961], [-0.412, 5.829, -16.144], [1.766, 1.952, -16.122], [-1.464, 3.028, -15.65], [-3.327, 4.543, -14.608], [0.331, 3.615, -14.022], [-5.344, 3.916, -13.78], [-0.675, 0.619, -13.845], [-3.783, 1.941, -13.074], [-1.759, 3.631, -13.076], [1.815, 2.071, -12.59], [-2.408, 5.942, -12.697], [-2.032, 1.952, -11.467], [-4.024, 4.065, -10.732], [0.029, 3.835, -10.568], [-3.866, 7.792, -10.334], [-1.876, 5.869, -9.122], [-2.053, 1.997, -9.102], [-5.885, 5.87, -9.034], [-1.958, 3.955, -7.662], [1.943, 3.924, -7.64], [-5.862, 3.888, -7.616], [-3.905, 3.919, -6.239], [-0.002, 0.007, -6.253], [-0.011, 3.92, -6.242], [-3.921, 5.881, -4.852], [0.0, 1.96, -4.852], [-3.921, 1.96, -4.852], [-1.96, 1.96, -3.465], [-1.96, 5.881, -3.465], [1.96, 1.96, -3.465], [-1.96, 3.921, -2.079], [-5.881, 3.921, -2.079], [1.96, 3.921, -2.079], [0.0, 0.0, -0.693], [0.0, 3.921, -0.693], [-3.921, 3.921, -0.693], [0.0, 1.96, 0.693], [-3.921, 1.96, 0.693], [-3.921, 5.881, 0.693], [-1.96, 5.881, 2.079], [1.96, 1.96, 2.079], [-1.96, 1.96, 2.079], [-5.881, 3.921, 3.465], [1.96, 3.921, 3.465], [-1.96, 3.921, 3.465], [0.0, 3.921, 4.852], [-3.921, 3.921, 4.852], [0.0, 0.0, 4.852], [-3.952, 2.017, 6.26], [-3.868, 5.862, 6.307], [-0.011, 1.924, 6.179], [-1.942, 2.035, 7.586], [-5.923, 5.764, 7.576], [-1.91, 5.906, 7.823], [1.489, 3.894, 8.716], [-1.303, 3.85, 9.098], [-5.87, 4.016, 9.279], [-0.428, 0.091, 10.183], [-3.101, 4.762, 11.464], [-1.817, 1.66, 11.571], [0.848, 2.736, 11.578], [-4.162, 1.9, 12.199], [-0.249, 0.039, 12.524], [3.001, 2.222, 14.012], [-0.845, 4.289, 14.079], [-5.857, 3.384, 14.589], [-1.949, 1.474, 14.68], [-3.109, 4.536, 14.898], [0.789, 2.606, 14.958], [-3.711, 3.097, 16.844], [0.229, 1.107, 16.843], [2.98, 2.149, 17.281], [-0.979, 4.164, 17.326], [-6.016, 3.268, 17.776], [-2.105, 1.326, 17.772], [-2.726, 5.554, 19.561], [1.142, 3.588, 19.489], [0.019, 0.796, 19.921], [-3.869, 2.707, 20.025], [2.813, 1.881, 20.391], [-1.155, 3.805, 20.538], [-5.628, 4.222, 22.184], [-1.766, 2.398, 22.546], [1.119, 3.349, 22.506], [-2.936, 5.391, 22.76], [-0.038, 0.513, 22.91], [-4.137, 2.554, 23.17]]}, "structure_relaxed_in_r2scan": {"lattice_angstrom": [[3.921, 3.921, 0.0], [-7.841, 3.921, 0.0], [-1.541, 2.541, 41.876]], "species": ["Cu", "Cu", "Ge", "La", "La", "Cu", "Cu", "Si", "Si", "La", "Cu", "Cu", "Ge", "Ge", "Si", "La", "La", "La", "Si", "Si", "Si", "Ge", "Ge", "Ge", "Si", "Si", "Si", "Ge", "Ge", "Ge", "Si", "Si", "Si", "Ge", "Ge", "Ge", "Si", "Si", "Si", "Ge", "Ge", "Ge", "Si", "Si", "Si", "Ge", "Ge", "Ge", "Si", "Si", "Si", "Ge", "Ge", "Ge", "Si", "Si", "Si", "Ge", "Ge", "Ge", "Si", "La", "Si", "La", "Ge", "Si", "Ge", "Ge", "La", "La", "Cu", "Cu", "Cu", "Cu", "La", "La", "Cu", "Cu", "Cu", "Cu", "La", "La", "Cu", "Cu", "Cu", "Cu", "La", "La", "Cu", "Cu"], "cartesian_positions_angstrom": [[-1.103, 0.872, -16.915], [-3.079, 4.583, -16.959], [-3.264, 7.089, -16.987], [-0.378, 5.816, -16.218], [1.791, 1.97, -16.112], [-1.449, 3.001, -15.651], [-3.307, 4.483, -14.614], [0.33, 3.604, -14.04], [-5.347, 3.879, -13.837], [-0.655, 0.567, -13.804], [-3.816, 1.901, -13.06], [-1.733, 3.653, -13.06], [1.771, 2.027, -12.634], [-2.41, 5.979, -12.688], [-2.056, 1.974, -11.472], [-4.036, 4.127, -10.779], [0.079, 3.772, -10.558], [-3.872, 7.819, -10.262], [-1.85, 5.86, -9.092], [-2.084, 2.01, -9.088], [-5.847, 5.871, -8.952], [-1.959, 3.954, -7.653], [1.917, 3.942, -7.621], [-5.853, 3.872, -7.599], [-3.904, 3.921, -6.228], [-0.005, 0.006, -6.246], [-0.024, 3.917, -6.221], [-3.921, 5.881, -4.852], [0.0, 1.96, -4.852], [-3.921, 1.96, -4.852], [-1.96, 1.96, -3.465], [-1.96, 5.881, -3.465], [1.96, 1.96, -3.465], [-1.96, 3.921, -2.079], [-5.881, 3.921, -2.079], [1.96, 3.921, -2.079], [0.0, 0.0, -0.693], [0.0, 3.921, -0.693], [-3.921, 3.921, -0.693], [0.0, 1.96, 0.693], [-3.921, 1.96, 0.693], [-3.921, 5.881, 0.693], [-1.96, 5.881, 2.079], [1.96, 1.96, 2.079], [-1.96, 1.96, 2.079], [-5.881, 3.921, 3.465], [1.96, 3.921, 3.465], [-1.96, 3.921, 3.465], [0.0, 3.921, 4.852], [-3.921, 3.921, 4.852], [0.0, 0.0, 4.852], [-3.926, 2.029, 6.253], [-3.865, 5.867, 6.303], [-0.013, 1.93, 6.164], [-1.914, 2.09, 7.593], [-5.941, 5.796, 7.557], [-1.888, 5.942, 7.792], [1.482, 3.943, 8.68], [-1.205, 3.923, 9.083], [-5.919, 4.054, 9.258], [-0.448, -0.001, 10.166], [-3.133, 4.582, 11.46], [-1.856, 1.629, 11.594], [0.838, 2.665, 11.562], [-4.2, 1.795, 12.182], [-0.293, -0.015, 12.49], [3.021, 2.179, 14.0], [-0.861, 4.232, 14.074], [-5.86, 3.358, 14.566], [-1.989, 1.432, 14.664], [-3.111, 4.512, 14.893], [0.789, 2.551, 14.97], [-3.707, 3.09, 16.876], [0.227, 1.101, 16.899], [2.997, 2.144, 17.252], [-0.979, 4.144, 17.306], [-6.004, 3.27, 17.803], [-2.109, 1.312, 17.787], [-2.717, 5.532, 19.566], [1.134, 3.536, 19.464], [0.015, 0.762, 19.956], [-3.845, 2.681, 20.052], [2.817, 1.852, 20.383], [-1.158, 3.794, 20.538], [-5.645, 4.22, 22.192], [-1.756, 2.426, 22.589], [1.098, 3.382, 22.509], [-2.966, 5.397, 22.78], [-0.045, 0.557, 22.971], [-4.127, 2.562, 23.205]]}}], "notes_on_the_results": {"notes": ["at hole barriers under 0.13 eV the Fermi level is inside r²SCAN's own valence band, whose holes may hold the barrier up", "in its cell the two crystals have mixed, so the interface isn't abrupt: the barrier there is that of the mixed layer found, and not of the contact's own crystal and face, and the interface energy includes the heat of that reaction, as far as this thin cell and short search let it go", "the search could add or remove atoms at the chemical potentials given, as if from a reservoir, and the interface energy includes what that gained; had the two crystals been their only source, with pure elements left over, the same cells would give −1.07 J/m², or less if those elements reacted in turn"]}, "run_times": ["structure search with the learned potential PET-MAD, 3 runs (90 to 136 atoms): 382 to 597 s each on 16 vCPUs (AMD EPYC).", "r²SCAN relaxation in our DFT code (90 atoms): 139 s on 16 vCPUs (AMD EPYC).", "r²SCAN single point in our DFT code (90 atoms): 695 s on 16 vCPUs (Intel Xeon)."]}